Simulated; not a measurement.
{"formula": "C11H6N2O", "space_group": "P2_1/c", "property": "refractive index and optical absorption", "method": {"name": "r²SCAN+rVV10 by independent particles, moved to HSE06's gap, without excitons, local fields, phonons or spin–orbit coupling", "program": "dft", "known_error": "In our tests on three crystals of molecules or rare-gas atoms the refractive index was 6 to 9% too high, partly because their relaxed cells are denser than the measured ones."}, "notes": ["Local fields, which are strong in a molecule or a molecular ion, would lower the index most along its bonds, and can halve the birefringence, though they hardly changed a carbonate's.", "The onsets rest on HSE06's gap, which is too narrow in such crystals, and leave out excitons, which lower a real edge and so take back much of that error, or reverse it. In our two tests, that gap lay 0.3 and 0.4 eV above the measured edge of absorption.", "Coordinates of k are in the reciprocal axes of the conventional cell.", "The remaining notes are on the crystal's structure and ground state.", "In a crystal of molecules, the gap in r²SCAN+rVV10 was typically 35 to 45% narrower than by G₀W₀ in our tests."], "values": {"refractive_index_at_long_wavelengths": 1.8, "electronic_permittivity": 3.26, "refractive_index_at_589_nm": 1.87, "refractive_index_at_589_nm_by_polarisation": {"at 19° from a": 1.61, "along b": 1.98, "at 24° from c": 2.0}, "birefringence_at_long_wavelengths": 0.349, "birefringence_at_589_nm": 0.387, "abbe_number": 16, "onset_of_direct_absorption_at_1_per_μm_eV": 3.79, "onset_above_band_gap_eV": 0.01, "onset_of_direct_absorption_at_10_per_μm_eV": 3.82, "direct_absorption_at_589_nm_per_μm": 0, "efficiency_of_an_ideal_solar_cell_0.5_μm_thick_by_direct_absorption_percent": 0.3}, "structure": {"cell": {"a": 3.817, "b": 6.823, "c": 33.663, "beta": 94.78}, "sites": [["C", "4e", 0.0555, 0.1872, 0.0517], ["C", "4e", 0.0622, 0.5073, 0.1389], ["C", "4e", 0.1061, 0.6776, 0.2026], ["C", "4e", 0.1239, 0.1586, 0.6156], ["C", "4e", 0.1259, 0.7283, 0.4868], ["C", "4e", 0.1212, 0.1682, 0.3791], ["C", "4e", 0.1828, 0.5105, 0.1797], ["C", "4e", 0.2858, 0.7341, 0.0181], ["C", "4e", 0.3121, 0.1839, 0.1332], ["C", "4e", 0.3681, 0.1477, 0.6969], ["C", "4e", 0.4322, 0.1912, 0.1732], ["H", "4e", 0.0417, 0.5515, 0.4357], ["H", "4e", 0.3385, 0.174, 0.0493], ["H", "4e", 0.3675, 0.0559, 0.1159], ["H", "4e", 0.4316, 0.7031, 0.0458], ["H", "4e", 0.4198, 0.5683, 0.3136], ["H", "4e", 0.4597, 0.1437, 0.7281], ["O", "4e", 0.0108, 0.6494, 0.9224], ["N", "4e", 0.037, 0.6843, 0.7204], ["N", "4e", 0.2706, 0.3003, 0.3939]], "relaxed_in": "r²SCAN+rVV10", "starting_structure": "a measured one from the Crystallography Open Database"}, "ground_state": {"method": "r²SCAN+rVV10", "program": "dft", "energy_above_hull_meV_per_atom": 441, "magnetic_order": "none"}, "notes_on_the_results": {"notes": ["Every transition is moved up by 0.82 eV, which makes the least direct gap 3.79 eV, as in HSE06. That is also its band gap.", "The transition across r²SCAN+rVV10's least direct gap, at the zone-boundary point k = (0.5, 0.5, 0), is weak: its Kane energy 2|p|²/m is 0.77 eV, as a mean over polarisations. Several states lie at each end, and the Kane energy is summed over those at one end. The first transition at that point whose mean Kane energy is 1 eV or more lies 0.11 eV higher. But absorption is strong just above that gap, so the transition across the least direct gap doesn't describe the edge.", "The polarisations' onsets lie close together: their spread, from where one reaches 1 per μm to where all do, is 0.02 eV.", "Up to 11 eV, the mean ε₂, smoothed by 0.1 eV, has 5 peaks, of which the lowest in energy and the most prominent are 3.0 at 4.0 eV, 5.6 at 5.0 eV, 4.1 at 6.1 eV and 3.2 at 7.5 eV.", "The remaining notes are on the crystal's structure and ground state.", "Its volume ends 6% smaller than in the measured structure from which it began. The calculation leaves out thermal and zero-point expansion."]}, "run_times": {"this_property": ["HSE06 single point with band energies (80 atoms, 15 k-points, bands at 8 k-points): 37 s on 32 vCPUs (Intel Xeon).", "r²SCAN+rVV10 single point with independent-particle optics (80 atoms, 28 k-points, 14-point k-mesh for the optics, 335 bands, k·p interpolation between the k-points): 81 s on 16 vCPUs (Intel Xeon).", "r²SCAN+rVV10 single point with independent-particle optics (80 atoms, 28 k-points, 1 k-point for the optics, 115 empty bands): 78 s on 16 vCPUs (Intel Xeon).", "Together these used 62 vCPU-minutes."]}}